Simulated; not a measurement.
{"formula": "La2Ag3AuSn4", "space_group": "P-4m2", "property": "plasma frequency and Fermi velocity", "method": {"name": "r²SCAN", "program": "The DFT code and BoltzTraP2 26.3.1", "known_error": "In our tests on 28 metals, its plasma frequencies missed the measured ones by 13% in the median and were mostly too high, most of all in the magnets Fe and FeSn, at 1.7 and 2.6 times the measured."}, "notes": ["BoltzTraP2 interpolated the bands from 1350 irreducible k-points. The sums over the Fermi surface are at 300 K, without spin–orbit coupling. The plasma frequency is Drude's, unscreened. All electrons are taken to have one mean free path λ, which isn't calculated. Correlations that make electrons heavier are left out."], "values": {"plasma_frequency_eV": 3.79, "rms_fermi_velocity_1e5_m_per_s": 5.52, "resistivity_times_mean_free_path_1e-16_ohm_m2": 20.3, "lowest_plasma_frequency_eV": 3.21, "highest_plasma_frequency_eV": 4.05, "resistivity_times_mean_free_path_along_best_axis_1e-16_ohm_m2": 18.0, "resistivity_times_mean_free_path_along_worst_axis_1e-16_ohm_m2": 27.3}, "structure": {"cell": {"a": 4.62, "c": 11.521}, "sites": [["La", "2g", 0, 0.5, 0.2365], ["Ag", "1a", 0, 0, 0], ["Ag", "2g", 0, 0.5, 0.6389], ["Au", "1b", 0.5, 0.5, 0], ["Sn", "1c", 0.5, 0.5, 0.5], ["Sn", "1d", 0, 0, 0.5], ["Sn", "2g", 0, 0.5, 0.8687]], "relaxed_in": "r²SCAN", "starting_structure": "a calculated one from the Alexandria database"}, "ground_state": {"method": "r²SCAN", "program": "dft", "energy_above_hull_meV_per_atom": 30, "magnetic_order": "none"}, "notes_on_the_results": {"notes": ["The plasma frequency is 4.05 eV in the ab plane and 3.21 along c, with a root mean square of 3.79. On their own k-mesh, these sums have 0.44 states per eV and atom at the Fermi level.", "The resistivity times λ is 18.0 × 10⁻¹⁶ Ω m² in the ab plane and 27.3 along c, with a harmonic mean of 20.3."]}, "run_times": {"this_property": ["r²SCAN single point with band energies (10 atoms, 196 k-points, bands at 40 k-points): 26 s on 4 vCPUs (AMD EPYC).", "r²SCAN single point with band energies, 9 runs (10 atoms, 196 k-points): from 10 s (bands at 92 k-points) to 99 s (bands at 675 k-points) on 16 vCPUs, summing to 5.7 min.", "BoltzTraP2, band interpolation and Boltzmann transport, 5 runs (10 atoms): from 3 s (4 bands, 40 irreducible k-points) to 20 s (5 bands, 1,350 irreducible k-points) on 4 vCPUs (AMD EPYC), summing to 41 s.", "Together these used 96 vCPU-minutes."]}}